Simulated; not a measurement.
{"formula": "YICl", "space_group": "C2/m", "property": "relaxed structure and formation energy", "method": {"name": "r²SCAN+rVV10", "program": "dft", "known_error": "On layered crystals in our tests, it missed measured formation enthalpies by 0.08 eV per atom and volumes by 1.9% on average. Its competing phases and elements may have used any of our builds. Put on one zero, their energies agreed within 0.13 meV per atom in nine of ten, but about one magnetic run in fifty ended in another state."}, "notes": ["The values with spin–orbit coupling rest on a further run, with no atom moved and the spins started along c. All the others leave it out.", "The hull is built from a list of measured and predicted phases of these elements, in the same method. Most of those were relaxed by a learned potential and then loosely by DFT, which in a few left the potential's cell as it was.", "In our tests the cohesive energies of 22 transition metals missed by 0.4 eV per atom on average, and a compound carries its elements' errors in proportion.", "The formation energy is relative to hcp Y (ferromagnetic in r²SCAN+rVV10, unlike the real metal; the moments lower that metal by about 40 meV per Y atom), solid I₂ and Cl₂ molecules.", "Our list of phases has no other structure of this formula, so none was compared.", "Its gap is called direct or indirect in the zone of the magnetic cell, which is twice as large as the crystal's primitive cell and folds its bands.", "Without a U, the gap in r²SCAN+rVV10 of a compound with moments on an open d shell can be several times too narrow.", "r²SCAN+rVV10 can choose the wrong magnetic order, or give one to a crystal that really has none."], "structure": {"cell": {"a": 14.792, "b": 3.928, "c": 6.766, "beta": 106.86}, "sites": [["Y", "4i", 0.249, 0, 0.2833], ["I", "4i", 0.4101, 0, 0.6954], ["Cl", "4i", 0.154, 0, 0.8591]], "relaxed_in": "r²SCAN+rVV10", "before_relaxation": {"source": "a calculated one from the Alexandria database", "space_group": "P-1", "cell": {"a": 3.97, "b": 6.867, "c": 8.55, "alpha": 74.01, "beta": 77.49, "gamma": 90}, "sites": [["Y", "2i", 0.2488, 0.2828, 0.0026], ["I", "2i", 0.3819, 0.6889, 0.7175], ["Cl", "2i", 0.1709, 0.8606, 0.1695]]}}, "values": {"formation_energy_eV_per_atom": -1.926, "energy_above_hull_meV_per_atom": 44, "cohesive_energy_eV_per_atom": 4.3, "band_gap_eV": 0.7, "gap_is_direct": false, "least_direct_gap_eV": 0.76, "density_g_per_cm3": 4.44, "volume_Å3_per_atom": 31.35, "magnetic_order": "antiferromagnetic", "kind_of_order_is_decided_in_this_method": true, "net_moment_μB_per_formula_unit": 0.0, "formation_energy_with_spin_orbit_eV_per_atom": -1.917, "band_gap_with_spin_orbit_eV": 0.67, "dimensions_of_bonding": 2, "is_polar": false, "nearest_neighbours_Å": {"Y–Cl": 2.77, "Y–I": 3.1}, "neighbours": {"Y": "3 Cl (2 at 2.77 and 1 at 2.81 Å), 3 I at 3.10 Å and 2 Y at 3.52 Å [YCl₃I₃ octahedron, angles 78 to 111°]", "I": "3 Y at 3.10 Å", "Cl": "3 Y (2 at 2.77 and 1 at 2.81 Å)"}, "lowest_mixture_of_other_formulas": [{"formula": "YI2", "space_group": "R3m", "share_of_atoms": 0.5, "formation_energy_eV_per_atom": -1.493, "structure_is_from": "Alexandria"}, {"formula": "Y2Cl3", "space_group": "C2/m", "share_of_atoms": 0.278, "formation_energy_eV_per_atom": -2.239, "structure_is_from": "the Materials Project"}, {"formula": "YCl3", "space_group": "Cmcm", "share_of_atoms": 0.222, "formation_energy_eV_per_atom": -2.705, "structure_is_from": "our own calculations"}], "energy_above_that_mixture_meV_per_atom": 44}, "notes_on_the_results": {"notes": ["DFT reaches this structure both by itself and after a learned potential has taken the relaxation's first steps. No distortion of lower symmetry was looked for, except any that an order of spins or orbitals brings, so the crystal may be unstable against one.", "The crystal's relaxation began in space group P-1 with 6 atoms in the primitive cell, and ended within 0.03 Å of the higher symmetry of space group C2/m.", "Through its 3 I and 3 Cl, Y shares edges with 6 Y.", "The strongest bonds, judged by their lengths, form layers, and the shortest contact between those is I–Cl at 3.97 Å.", "The YCl₃ in the mixture lies 29 meV per atom below a measured form, which is in space group C2/m (COD 1528118)."]}, "run_times": {"relaxation_and_ground_state": ["The learned potential PET-MAD, first guess at the structure, which DFT may not use (6 atoms): 11 s on 4 vCPUs (AMD EPYC).", "r²SCAN+rVV10 single point, 9 runs (6 atoms): from 8 s (72 k-points, light settings) to 16 s (72 k-points, spin-polarised, light settings) on 4 vCPUs (Intel Xeon), summing to 1.8 min.", "r²SCAN+rVV10 single point, 21 runs (spin-polarised): from 4 s (12 atoms, 36 k-points, light settings) to 29 s (6 atoms, 288 k-points) on 16 vCPUs (Intel Xeon), summing to 3.1 min.", "r²SCAN+rVV10 relaxation, 9 runs: from 8 s (6 atoms, 54 k-points, spin-polarised, 2 steps) to 50 s (12 atoms, 140 k-points, spin-polarised, 2 steps) on 16 vCPUs (Intel Xeon), summing to 2.9 min.", "r²SCAN+rVV10 single point with band energies, 4 runs (12 atoms, spin-polarised): from 8 s (36 k-points, bands at 15 k-points) to 53 s (140 k-points, bands at 201 k-points) on 16 vCPUs (Intel Xeon), summing to 2.0 min.", "r²SCAN+rVV10+SOC single point with band energies (12 atoms, 36 k-points, bands at 15 k-points): 34 s on 16 vCPUs (Intel Xeon).", "Together these used 2.4 vCPU-hours."]}}